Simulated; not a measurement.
{"film": "amorphous Ga–Zn oxide (Ga:Zn = 1:1)", "defect": "one H in an oxygen vacancy", "method": "Plane-wave PAW DFT in VASP 6.6.1, with the potentials In_d, Ga_d_GW, Zn, O and H, at 450 eV, in a periodic amorphous cell of about 72 metal atoms, made self-consistent at the one k-point (¼, ¼, ¼). Each run begins with a rough one in PBEsol, which in a charged cell gives a BRMIX warning, as it starts from neutral atoms. Every run is a single point at a structure that r²SCAN relaxed in our DFT code, in a cell that a learned potential had quenched. A defect's structure is a minimum from a search about one site. It needn't be the lowest there, nor its charge the stable one. The cell has one defect for about 100 O, and a uniform background cancels any charge. Its O are matched to the perfect film's by the least movement, which also names any vacant site, and a distance from the defect is from the nearest of that site and its H. r²SCAN and LAK are meta-GGAs, and HSE06 is a screened hybrid. A quadrupole coupling, as NMR sees it, is C_Q = eQV_zz/h, where V_zz is the largest principal value in size of the electric field gradient at the nucleus, with the atoms at rest and no spin. η is that tensor's asymmetry, from 0 to 1, and near 1 the sign of C_Q means little. Q is 2.85783 for ²H, −25.58 for ¹⁷O, 772 for ¹¹⁵In, 107 for ⁷¹Ga and 122 for ⁶⁷Zn, in mb (Pyykkö, Mol. Phys. 116, 1328, 2018), the last good to 8%. The cores are frozen, so their polarisation is left out. The atoms described are any H, any hydroxyl's O, the nearest metal to any H on metal and, where electrons are trapped, the nearby metal or pair of metals whose spheres gain most s electrons in r²SCAN. Beside an H, those must also match the metals that hold the electrons in our DFT code. If that leaves no O or no metal, the most changed one is added, which is that within 4 Å whose 1s level the defect moves most, up or down. In, Ga and Zn count as bonded to O within 2.65, 2.35 and 2.5 Å, and to H within 2.45, 2.2 and 2.25, and H to O within 1.3.", "film's_making": "The film is modelled by 8 cubic, periodic and stoichiometric cells of 162 atoms, with no surface and no hydrogen of their own. A learned potential cooled each from a melt, at 10 K/ps from 1,900 to 700 K, at no pressure. r²SCAN relaxed the cells to zero pressure, though a cube keeps a shear stress of about 1 GPa, and aged them: it put a vacancy (neutral, and +2) or a proton at each O, or a hydride beside each metal atom, relaxed, undid that and relaxed again, and kept any form that was over 0.04 eV lower with no O–O or metal–metal bond. A wider search can still find lower ones. A sputtered or ALD film isn't made so, and its structure may differ.", "known_errors": "Against PySCF's r²SCAN with all electrons in 11 small molecules, the gradients at In, Ga and Zn were on average 10 to 12% too small with the usual potentials, and 2 to 4% with semicore ones, which free the next s and p shells. With either they were about 4% too small at O, and 3% too large at H. In four cells of amorphous InGaZnO₄, semicore potentials raised In's by 10%, Ga's by 9% and Zn's by 4%. No value here is corrected for that. In five defects' cells with the usual potentials, a cutoff of 600 eV or four k-points moved an element's in r²SCAN by under 1% on average. No larger cell was tried, and no second code has repeated a film.", "lab_check": "Against seven measured couplings of Zn, Ga and O in crystalline oxides and hydroxides, r²SCAN's median miss was 20%, which misses our bar of 15%, LAK's 20% and HSE06's 18%. r²SCAN's were 20 to 26% too small at three Ga, 43% at the one Zn, and up to 17% too large at three O. With semicore potentials, which we tried afterwards, its median miss was 18%. We found none at In or H, or in a film.", "series": "Quadrupole couplings: single H atoms in oxygen vacancies in amorphous Ga–Zn oxide (Ga:Zn = 1:1)", "cell": {"name": "cell 7, site 116", "atoms_with_no_defect": "Ga36 Zn36 O90", "side_Å": 12.69, "film's_density_g/cm³": 5.17}, "charge": "+1", "hydrogen_is": "H on metal", "metals_about_the_vacant_site_in_the_perfect_film": "Ga2Zn", "atoms_within_4_Å_of_the_defect_or_described_below,_by_their_numbers_in_this_cell,_xyz_in_Å": "the vacant site: -0.35 0.23 0.00; H 161: 0.00 0.00 0.00; Ga 8: 0.53 0.09 1.51; Zn 60: -0.12 -1.03 -1.52; O 122: -0.98 0.90 2.47; O 102: 0.60 0.30 -2.72; O 90: 1.51 -2.12 -1.32; O 76: 2.45 -1.04 1.30; O 156: 0.12 -1.37 2.64; O 74: 1.70 1.37 2.15; O 125: -1.91 -1.86 -1.73; Ga 9: -2.30 2.61 -0.56; O 138: -1.94 1.85 -2.20; O 97: -1.14 3.21 0.74; O 126: -3.39 1.24 0.16; O 154: -0.48 -3.46 0.06; Ga 12: -0.39 1.75 -3.19; Zn 46: -3.55 -0.32 1.53; Ga 24: 2.92 -2.10 -0.12; Ga 21: -1.48 2.66 2.47; Zn 45: -0.17 -3.23 1.96; Ga 35: -2.28 -3.08 -0.32; Ga 18: -1.23 -0.43 3.75; O 127: -3.29 -2.26 1.02", "nuclei": [{"nucleus": "²H of atom 161", "is": "an H on metal", "neighbours_(and_how_many_O_each_metal_has)": "Ga at 1.60 Å (4 O), Zn at 1.84 Å (3 O); nearest O at 2.80 and 2.81 Å", "C_Q_MHz": {"r²SCAN": 0.087, "LAK": 0.09, "HSE06": 0.089}, "η": {"r²SCAN": 0.1, "LAK": 0.1, "HSE06": 0.1}}, {"nucleus": "¹⁷O of atom 102", "is": "the most changed O within 4 Å", "neighbours_(and_how_many_O_each_metal_has)": "Ga at 1.82 Å (4 O), Ga at 1.86 Å (4 O), Zn at 1.93 Å (3 O)", "from_the_defect_Å": 2.8, "in_the_perfect_film": "Ga at 1.81 Å (4 O), Ga at 1.84 Å (4 O), Zn at 1.95 Å (4 O)", "moved_from_there_Å": 0.13, "in_the_perfect_film_in_r²SCAN": {"C_Q_MHz": 5.21, "η": 0.18}, "C_Q_MHz": {"r²SCAN": 5.45, "LAK": 4.98, "HSE06": 5.67}, "η": {"r²SCAN": 0.24, "LAK": 0.26, "HSE06": 0.23}}, {"nucleus": "⁷¹Ga of atom 8", "is": "the nearest metal to an H on metal", "neighbours": "O at 1.85, 1.89, 1.96 and 2.24 Å; H at 1.60 Å; nearest metal Ga at 2.89 Å", "from_the_defect_Å": 1.6, "in_the_perfect_film": "O at 1.83, 1.86, 1.89, 1.99 and 2.22 Å; nearest metal Ga at 2.87 Å", "moved_from_there_Å": 0.14, "in_the_perfect_film_in_r²SCAN": {"C_Q_MHz": 22.9, "η": 0.31}, "C_Q_MHz": {"r²SCAN": 20.3, "LAK": 20.5, "HSE06": 20.8}, "η": {"r²SCAN": 0.6, "LAK": 0.58, "HSE06": 0.58}}], "other_atoms_within_4_Å": {"columns": "the atom (and its neighbours), its distance from the defect in Å, C_Q in MHz in the perfect film in r²SCAN, the same here in r²SCAN, LAK and HSE06, and η here in r²SCAN", "rows": ["Zn 60 (3 O and 1 H, was 4 O) 1.84 9.7 22.6 22.8 22.9 0.48", "O 122 (Ga3) 2.64 4.03 4.18 3.90 4.38 0.33", "O 90 (Ga2Zn) 2.92 4.54 4.52 4.24 4.69 0.63", "O 76 (Ga2Zn2) 2.96 -4.09 -4.01 -3.83 -4.15 0.26", "O 156 (Ga2Zn2) 2.98 2.63 2.04 1.89 2.22 0.16", "O 74 (Ga2Zn) 3.07 4.09 4.72 4.29 4.94 0.61", "O 125 (Ga2Zn) 3.12 6.23 6.51 6.12 6.69 0.24", "Ga 9 (4 O) 3.13 7.3 -17.0 -16.9 -17.6 0.95", "O 138 (Ga2Zn) 3.16 5.01 -4.87 -4.63 -5.04 0.91", "O 97 (Ga2Zn) 3.17 4.84 4.72 4.36 4.89 0.55", "O 126 (GaZn3) 3.20 2.34 3.81 3.60 3.90 0.94", "O 154 (Ga2Zn) 3.49 6.41 6.13 5.79 6.28 0.41", "Ga 12 (4 O) 3.53 -9.8 -8.0 -7.9 -8.1 0.98", "Zn 46 (4 O) 3.59 25.7 22.4 22.9 22.8 0.69", "Ga 24 (4 O) 3.60 24.5 26.1 26.2 27.2 0.32", "Ga 21 (4 O) 3.65 -11.7 -9.2 -9.2 -9.8 0.23", "Zn 45 (4 O) 3.78 17.1 17.6 17.8 17.9 0.73", "Ga 35 (4 O) 3.84 14.9 17.4 17.4 18.1 0.17", "Ga 18 (4 O) 3.91 22.7 24.4 24.6 25.2 0.85", "O 127 (Ga2Zn) 3.98 4.08 4.83 4.55 5.02 0.50"]}, "run_times": ["r²SCAN ground state, with core levels and field gradients, in VASP, 2 runs (162 atoms): 366 to 645 s each on 16 vCPUs (AMD EPYC, Intel Xeon).", "LAK ground state, with core levels and field gradients, in VASP (162 atoms): 662 s on 16 vCPUs (AMD EPYC).", "HSE06 ground state, with core levels and field gradients, in VASP (162 atoms): 2,953 s on 16 vCPUs (AMD EPYC)."]}